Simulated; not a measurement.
{"formula": "La2O2Se", "space_group": "P-3m1", "property": "self-trapping of a carrier as a small polaron", "of": {"carrier": "electron"}, "method": {"name": "r²SCAN supercell at one k-point, searched from several distortions in PBEsol, with the carrier's self-interaction avoided by taking its energy from an orbital of the distorted, neutral cell and its forces from a run with a twentieth of it, and corrected for the cell's size", "program": "VASP 6.6.1, with our DFT code for the permittivities, and pydefect 0.10.1 for the correction", "known_error": "In 34 cases in oxides and halides, of which only three were free holes, it agreed with measurement on whether a carrier traps itself."}, "notes": ["The remaining notes are on the crystal's structure and ground state.", "The gap in r²SCAN is typically 20 to 30% too narrow, by our tests."], "caution": "Some of these results are doubtful; see the notes after them.", "structure": {"cell": {"a": 4.093, "c": 7.172}, "sites": [["La", "2d", "1/3", "2/3", 0.2885], ["O", "2d", "1/3", "2/3", 0.6236], ["Se", "1a", 0, 0, 0]], "relaxed_in": "r²SCAN", "starting_structure": "a measured one from the Crystallography Open Database"}, "values": {"trapping_energy_eV": null}, "ground_state": {"method": "r²SCAN", "program": "our DFT code", "energy_above_hull_meV_per_atom": 0, "magnetic_order": "none"}, "notes_on_the_results": {"notes": ["The supercell has 50 atoms, and its images lie 10.1 Å apart. In that cell, at one mean-value k-point, away from Γ, VASP relaxed two starting distortions with PBEsol, and then with r²SCAN the lowest that stayed localised. In r²SCAN, at that k-point, the undistorted cell's lowest empty orbital is 85% on La and 13% on O, counting only what lies within spheres about the atoms, which would miss much of it if it is s-like. The electron's level is the energy of the lowest empty orbital of the distorted, neutral cell.", "Self-trapping energy: not settled, since the electron is bound by 0.24 eV on La, whose empty 4f levels r²SCAN puts too low, so neither the site nor the energy can be trusted.", "In the lowest state whose relaxation finished in r²SCAN, the electron traps itself and gains 0.24 eV over a free one at the conduction-band bottom, and its level lies 0.92 eV below that edge. But little of this electron lies on any one atom. Beside defects, such electrons came out up to 1 eV deeper than in HSE06, so it may really be free. These numbers, and the structure below, are only for information and may be wrong.", "11% of its orbital is on one La, with 55% in all on five more La, up to 4.8 Å away. The first La's 4 bonds to O, of 2.40 to 2.45 Å, change by between −0.01 and +0.06 Å, and its 3 bonds to Se, of 3.14 Å, change by between −0.01 and +0.03 Å.", "These energies already include pydefect's correction for the cell's small size, mostly for the ions' polarisation beyond it. It lowers the electron's energy by 0.27 eV and deepens its level by 0.51 eV, but those parts depend on the supercell. The correction uses a high-frequency permittivity of 5.1 to 5.3 by axis, and a static permittivity of 15.7 to 16.2 by axis."]}, "run_times": {"this_property": ["Our DFT code, r²SCAN single point (5 atoms, 144 k-points): 4 s on 4 vCPUs (Intel Xeon 6975P-C).", "Our DFT code, r²SCAN DFPT Γ-point phonons, permittivity and Born charges with their ground state (5 atoms, 196 k-points, further k-points of its own for the field's response): 12 s on 16 vCPUs (AMD EPYC).", "pydefect, finite-size charge corrections, 3 runs: 4 to 5 s each on 4 vCPUs (AMD EPYC), summing to 14 s."]}}